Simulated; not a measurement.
{"formula": "CsPb2CeCl8", "space_group": "P2/m", "property": "band gap", "method": {"name": "HSE06, without phonons or spin–orbit coupling", "program": "dft", "known_error": "We have no test on such magnets, and in our tests on 44 magnetic insulators of 3d metals HSE06 missed the measured gap by 0.7 eV on average."}, "notes": ["Spin–orbit coupling, which is left out, may narrow this gap.", "In our tests on 186 insulators with lead, it took 0.3 eV off the gap in the median, and up to 1.4.", "Coordinates of k are in the reciprocal axes of the conventional cell.", "The remaining notes are on the crystal's structure and ground state.", "r²SCAN+U can choose the wrong magnetic order, or give one to a crystal that really has none."], "caution": "The crystal's structure or ground state is in some doubt; see the notes after the results.", "values": {"band_gap_eV": 3.98, "gap_type": "direct", "valence_top_at": "zone-boundary point k = (0.5, 0, 0)", "conduction_bottom_at": "zone-boundary point k = (0.5, 0, 0)", "least_direct_gap_eV": 3.98, "band_gap_with_spin_orbit_eV": null, "sizes_of_the_largest_moments_within_atomic_spheres_μB": {"Ce": 0.98}}, "structure": {"cell": {"a": 6.723, "b": 9.222, "c": 6.792, "beta": 90.73}, "sites": [["Cs", "1a", 0, 0, 0], ["Pb", "2l", 0.5, 0.2475, 0.5], ["Ce", "1b", 0, 0.5, 0], ["Cl", "2m", 0.2651, 0, 0.5879], ["Cl", "2n", 0.2463, 0.5, 0.6665], ["Cl", "4o", 0.2538, 0.2917, 0.1525]], "relaxed_in": "r²SCAN+U (U = 1 eV on Ce)", "starting_structure": "a calculated one from the Alexandria database"}, "ground_state": {"method": "r²SCAN+U", "program": "dft", "energy_above_hull_meV_per_atom": 81, "band_gap_eV": 2.1, "band_gap_with_spin_orbit_eV": 1.88, "magnetic_order": "ferromagnetic", "kind_of_order_is_decided_in_this_method": false}, "notes_on_the_results": {"notes": ["Both edges belong to the majority spin.", "HSE06 with spin–orbit coupling isn't set up here for magnets. The change that the coupling makes in r²SCAN+U would leave a gap of 3.77 eV, but what it does to this partly filled shell there needn't hold in HSE06.", "The remaining notes are on the crystal's structure and ground state.", "The magnetic order is undecided, since the lowest states are too close to rank with confidence."]}, "run_times": {"this_property": ["HSE06 single point with band energies (12 atoms, 3×3×3 k-mesh, bands at 8 k-points, spin-polarised): 6.5 min on 16 vCPUs (Intel Xeon)."]}}